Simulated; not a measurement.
{"formula": "CaAgBiF6", "space_group": "P4_2nm", "property": "piezoelectric response", "method": {"name": "r²SCAN, from the Berry phases and stresses of strained cells, the Born charges and the vibrations at Γ, at 0 K", "program": "dft", "known_error": "In our tests of r²SCAN on three crystals like wurtzite, d₃₃ was 2 to 20% from the measured one, and a soft crystal's coefficients, or those whose electrons' and atoms' parts largely cancel, can be much further off."}, "notes": ["The values leave out spin–orbit coupling.", "The remaining notes are on the crystal's structure and ground state.", "r²SCAN puts Cu's and Ag's filled d levels too high, so such a compound's gap is typically 1 to 2 eV too narrow, and can close.", "With spin–orbit coupling a gap in r²SCAN is usually too narrow, so it needn't be nearer the real one than the gap without."], "structure": {"cell": {"a": 5.298, "c": 11.082}, "sites": [["Ag", "2a", 0, 0, 0], ["Ca", "2a", 0, 0, 0.3338], ["Bi", "2a", 0, 0, 0.6653], ["F", "4c", 0.1846, 0.1846, 0.4969], ["F", "4c", 0.1998, 0.1998, 0.1816], ["F", "4c", 0.1999, 0.1999, 0.8156]], "relaxed_in": "r²SCAN", "starting_structure": "a calculated one from the Alexandria database"}, "values": {"largest_longitudinal_e_C_per_m2": null, "largest_longitudinal_d_pC_per_N": null, "largest_shear_d_pC_per_N": null, "size_of_hydrostatic_d_pC_per_N": null, "largest_longitudinal_g_mV_m_per_N": null, "largest_thickness_coupling_k2_percent": null, "largest_shear_thickness_coupling_k2_percent": null, "largest_clamped_film_e31f_C_per_m2": null, "largest_harvesting_figure_GPa": null, "e_C_per_m2": null, "d_pC_per_N": null}, "ground_state": {"method": "r²SCAN", "program": "dft", "energy_above_hull_meV_per_atom": 88, "magnetic_order": "none"}, "notes_on_the_results": {"notes": ["No reliable coefficients were found. A vibration at Γ is imaginary, at 40i cm⁻¹, so in r²SCAN the crystal would distort, unless zero-point motion or heat holds it. The response to a strain is given only at a minimum. That vibration's kinetic energy is 53% F and 40% Bi. Moving the atoms along the vibration at 40i cm⁻¹ would lower the space group to Cm or Pc, or further, depending on how its components are combined."]}, "run_times": {"this_property": ["r²SCAN DFPT Γ-point phonons, permittivity and Born charges with their ground state (18 atoms, 32 k-points, further k-points of its own for the field's response): 32 s on 16 vCPUs (AMD EPYC)."]}}